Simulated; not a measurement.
{"title": "A matched pair for the selective deposition of Mo: MoO₂Cl₂, with CF₃COOH as the inhibitor, on Mo(110) and on SiO₂", "precursor": "MoO₂Cl₂ [dichlorodioxomolybdenum]", "inhibitor": "CF₃COOH [trifluoroacetic acid]", "co-reactant": "H₂ [hydrogen]", "series": ["Selective deposition: MoO₂Cl₂ [dichlorodioxomolybdenum], after each inhibitor, on two surfaces. The first is bare Mo(110), and the second is amorphous SiO₂ with 4.1 OH per nm²"], "method": "Plane-wave PAW DFT, on periodic slabs. Learned potentials quenched any glass and proposed the poses and paths, and r²SCAN+rVV10 refined the lowest, so it gives the structures, bond lengths and charges. The other functionals' energies are single points on those structures, with hybrids only where the slab has a gap. A lower pose or path may exist, and only a few sorts of first reaction were searched. On a layer those were up to three sorts at what is left of the surface, and one attack on the inhibitor.", "known_errors": "Such calculations failed our test of whether they predict a measured selectivity. A kinetic rule, which we fixed beforehand, turned their energies into a call of growth on one surface, on the other, or with no selectivity. It was right for 22 of 50 published cases (44%), where always saying “no selectivity” is right for 25. Of the 25 selective cases it got 6 and had 3 backwards, and it called 9 of the other 25 selective. Where all the functionals agreed it was right for 19 of 38. On 24 further cases it got 11, as does that same guess. This tests the slabs, the energies and that rule together, and says nothing of any one energy's accuracy. The simpler comparisons of rates that are given here weren't tested themselves, and neither they nor the methods' agreement should be read as a forecast of whether or where a film grows. Each surface is one small, ideal patch, which is taken to stay as it is. A rate is that of the most reactive site that was found, however scarce, so a face with few such sites can seem as reactive as one with many. Steps, grain boundaries, dirt, later reactions, the precursor's decomposition in the gas and the growth of nuclei are left out, so a ratio of first steps' rates isn't a film's selectivity. This method's transition states missed our check against measurements: r²SCAN+rVV10 put 18 of 19, mostly of small molecules on silicon and metals, lower against the gas than experiments do, and was off by 0.38 eV on average (76% of their mean size, or 3.7 decades in a rate at 250 °C), and rev-vdW-DF2 by 0.30 eV (59%). A second check judged r²SCAN+rVV10's mean errors by pass marks that we fixed beforehand. Its measurements are mostly of small molecules, and its desorptions mostly of weakly bound ones, near 200 K. The 55 free-energy barriers to desorption from metals were 22% off, mostly too high, which passes, but is no better than guessing one value for all (rev-vdW-DF2 was 30% off, mostly too low, and misses). Without Au and Ag r²SCAN+rVV10's error is 32%, which would miss. The 31 on bare oxides and graphite were 18% off, which passes (rev-vdW-DF2 was 29% off, and misses). The 20 prefactors of desorption were 1.5 decades off, mostly too high, which only just passes, but is no better than guessing one value for all. The 16 free-energy barriers to a first reaction on metals were 26% off, mostly too low, which misses (rev-vdW-DF2 was 26% off, mostly too low, and misses). The 14 free-energy barriers to a layer's decomposition on metals were 51% off, mostly too high, which misses, and is no better than guessing one value for all (rev-vdW-DF2 was 50% off, and misses). The worst was four times too high, in a perfect layer that left its fragments no free site, and 3 more layers gave no value. The 10 chances that a precursor reacts at a collision were 4.2 decades off, too high in 8, which misses, and is no better than guessing one value for all (rev-vdW-DF2 was 4.0 decades off, too high in 8, and misses). About half of those references are our estimates from the dose that saturates a face, whereas the calculation is for its best site. The 12 chances that H₂ or CH₄ reacts at a collision with a metal were 1.6 decades off, too high in 12, which passes (rev-vdW-DF2 was 1.0 decades off, too high in 10, and passes). The 43 full layers' densities were 27% off, which misses. On metals the outcome was right for 42 of 43 molecules that react on heating, and 18 of 27 that leave whole, which misses. Another 5 of its slowest cases hadn't ended. No rate was checked for a precursor of Mo, Ru or Hf, on a native oxide, or for any precursor on a layer. The SiO₂ slab isn't in its lowest form. The values here count from the slab as it was prepared, unless they say otherwise.", "definitions": "Energies are electronic ones, in eV, with no zero-point term. A binding energy, a top and a reaction energy count from the surface and the molecule apart, and are negative where they lie lower. A reaction's top is its highest saddle, or what stands in for one, and its products may lie higher still. Its barrier is that top above the whole molecule's bound state, as it's given. No barrier was searched between that state and the gas or a path's start, so the desorption barrier is taken as the binding's size. A reaction's values are those of the site where its path was followed, and its product may lie lower at another. A table of the fastest reaction's rates takes each method's own fastest at each temperature. But on a layer each reaction's way in from the gas was followed too, and gives the top where it's the harder step. A layer's loss counts from the intact layer, with any co-reactant apart. It's that of one of the better-held molecules, so a weaker one may go sooner, and the last ones later. A method that has no value for it is given r²SCAN+rVV10's in the fates. Those and the uptakes are a freshly dosed layer's, before any co-reactant. A star marks what is bound to the surface, and ·H a molecule or ligand that has taken up a hydrogen.", "rates": {"about": "Rates are by transition-state theory, from each named method's energies on r²SCAN+rVV10's structures, with a value for each temperature. The spread is the range of the methods' logarithms. rev-vdW-DF2 and optB88-vdW are close kin, so their agreement shows little. Gases are ideal, with their translation, rigid rotation, symmetry number and spin. Calculated vibrations are r²SCAN+rVV10's harmonic ones, of the whole molecule and of the surface's light atoms that it engages. A small imaginary one counts as real, and any under 50 cm⁻¹ is raised to that. Vibrations from the clean face are r²SCAN+rVV10's harmonic ones for the same sort of state without the inhibitor, so they leave out any entropy that crowding takes. Estimated vibrations come from a rule of ours, which turns a gas's rigid motions into soft vibrations and is fitted to calculated ones, so their prefactors are only typical ones. On 919 calculated states, most of them outside that fit, it misses the free energy's thermal part by 12% on average (about 13-fold in a rate at 280 °C), and by far more with bulky ligands, so it's shifted to match a like calculated state where there is one. Every site is taken to cover 0.2 nm², to match the calculated one, to ignore its neighbours and to trap each molecule that strikes it while it's empty. Desorption follows from that by detailed balance. “At once” marks a constant over kT/h, about 10¹³ s⁻¹, where this theory fails and no spread is given. A reaction's rate is how fast an unreacted site is converted for good, if that were its only reaction. A product can fall back until its by-product leaves, or until a further step uses it up, which is assumed to take a second. Only the time that a site spends unreacted is counted, so a rate can exceed that step's. A reaction with no barrier, whose product lies below the bound molecule, is taken straight from the gas, with no wait as that molecule, so its rate is an upper limit. A layer's group that leaves as a molecule counts as lost only once it's in the gas. An H atom that splits off an arriving molecule on a metal is assumed not to return. The rate includes the wait for a molecule, so it can't exceed the collisions, and methods that all reach that limit may still differ on the barrier. Tunnelling, other conformers and a weakly bound molecule's free gliding are left out, so the spread isn't the whole error. These are single steps on an ideal face, and not rates of growth.", "celsius": [250, 400, 550], "pressures_Pa": {"precursor": 10, "inhibitor": 100, "co-reactant": 100}}, "surfaces": {"Mo(110)": {"is": "bare Mo(110)", "work_function_eV": {"r²SCAN+rVV10": 4.74}}, "SiO₂": {"is": "amorphous SiO₂ with 4.1 OH per nm²", "note": "This is one patch of 1.5 nm² of one glass, whose sites differ from each other and from other patches'. It has strained small rings, and hollows about 5 Å deep.", "slab's_band_edges_from_the_vacuum_eV": {"r²SCAN+rVV10": {"highest_filled": -8.15, "lowest_empty": -1.93}, "HSE06-D3(BJ)": {"highest_filled": -9.09, "lowest_empty": -1.75}}}}, "precursor_on_the_clean_surfaces": {"Mo(110)": {"cell": "1.12 nm², 64 atoms before the gas, 3×3 k-points and 540 eV", "doubts": ["Some of these results are doubtful; see the notes after them."], "whole_molecule": {"held_by": "4 bonds between its Mo and the face's Mo, 4 bonds between its O and the face's Mo and 5 bonds between its Cl and the face's Mo", "shortest_distances_Å": {"its Mo to the face's Mo": 2.39, "its O to the face's Mo": 1.91, "its Cl to the face's Mo": 2.51}, "its_most_stretched_bond": "Mo–Cl, by 27%", "bader_charge_of_the_bound_molecule_e": -2.42, "binding_energy_eV": {"r²SCAN+rVV10": -5.06, "rev-vdW-DF2": -4.54, "optB88-vdW": -4.52, "spread": "0.54 eV (11%)"}, "vibrations": "calculated", "desorption": {"log10_prefactor_per_second_at_400_C": 17.6, "log10_rate_constant_per_second": {"r²SCAN+rVV10": [-30.1, -19.5, -12.7], "rev-vdW-DF2": [-25.1, -15.5, -9.5], "optB88-vdW": [-24.9, -15.4, -9.4], "spread": [5.2, 4.1, 3.3]}}}, "fastest_reaction_by_r²SCAN+rVV10_at_400_C": {"equation": "MoO₂Cl₂ → MoO₂Cl* + Cl*", "doubts": ["Some of these results are doubtful; see the notes after them."], "sort": "scission of its Mo–Cl bond", "bader_charge_of_the_gas's_atoms_at_its_end_e": -2.71, "reaction_energy_eV": {"r²SCAN+rVV10": -5.98, "rev-vdW-DF2": -5.35, "optB88-vdW": -5.3, "spread": "0.68 eV (11%)"}, "vibrations": "calculated", "notes_on_the_results": {"doubts": ["No barrier was found on the path to its product, so its rate is an upper limit.", "Its reaction energy is that of a lower form of the product, to which no way was calculated."]}}, "log10_rate_of_the_fastest_reaction_per_site_per_second": {"r²SCAN+rVV10": [4.2, 4.2, 4.1], "rev-vdW-DF2": [4.2, 4.2, 4.1], "optB88-vdW": [4.2, 4.2, 4.1], "spread": [0.0, 0.0, 0.0]}, "other_reactions": [{"equation": "MoO₂Cl₂ → MoOCl* + O* + Cl*, in which further bonds part too", "doubts": ["Some of these results are doubtful; see the notes after them."], "r²SCAN+rVV10": {"top_eV": -5.16, "reaction_energy_eV": -6.15}, "notes_on_the_results": {"doubts": ["Another proposed path, which might be lower, came to nothing in DFT.", "One of its bonds parts where no saddle was located, so its saddle is that of another stage.", "Bonds other than its own changed too, and the energies include that."]}}], "notes_on_the_results": {"doubts": ["The bound molecule has a bond far longer than in the gas (Mo–Cl, by 27%), so it's only loosely called whole.", "The single point of the bound molecule has a force of 0.18 eV/Å, where the run that made its structure had 0.02. That run had no spin, and the single point has moments."]}}, "SiO₂": "It isn't given here."}, "inhibitor_on_the_clean_surfaces": {"Mo(110)": {"cell": "1.12 nm², 64 atoms before the gas, 3×3 k-points and 570 eV", "whole_molecule": {"held_by": "1 bond between its C and the face's Mo and 3 bonds between its O and the face's Mo", "shortest_distances_Å": {"its C to the face's Mo": 2.21, "its O to the face's Mo": 2.15}, "its_most_stretched_bond": "C–O, by 18%", "bader_charge_of_the_bound_molecule_e": -1.16, "binding_energy_eV": {"r²SCAN+rVV10": -2.39, "rev-vdW-DF2": -2.1, "optB88-vdW": -2.17, "spread": "0.29 eV (12%)"}, "vibrations": "calculated", "desorption": {"log10_prefactor_per_second_at_400_C": 18.2, "log10_rate_constant_per_second": {"r²SCAN+rVV10": [-4.1, 0.9, 4.0], "rev-vdW-DF2": [-1.3, 3.1, 5.8], "optB88-vdW": [-2.0, 2.5, 5.3], "spread": [2.8, 2.2, 1.8]}}}, "fastest_reaction_by_r²SCAN+rVV10_at_400_C": {"equation": "CF₃COOH → C₂OF₃* + O* + H*, in which further bonds part too", "doubts": ["Some of these results are doubtful; see the notes after them."], "sort": "scission of its O–H bond", "lengths_at_its_top_Å": {"O–H, parting": 1.26}, "bader_charge_of_the_gas's_atoms_at_its_end_e": -2.99, "barrier_eV": {"r²SCAN+rVV10": 0.65, "rev-vdW-DF2": 0.62, "optB88-vdW": 0.67, "spread": "0.05 eV (8%)"}, "vibrations": "calculated", "log10_prefactor_per_second_at_400_C": 13.2, "notes_on_the_results": {"doubts": ["Bonds other than its own changed too, and the energies include that.", "Its reaction energy is that of a lower form of the product, to which no way was calculated."]}}, "log10_rate_of_the_fastest_reaction_per_site_per_second": {"r²SCAN+rVV10": [5.3, 5.3, 5.2], "rev-vdW-DF2": [5.3, 5.3, 5.2], "optB88-vdW": [5.3, 5.3, 5.2], "spread": [0.0, 0.0, 0.0]}}, "SiO₂": {"cell": "1.45 nm², 101 atoms before the gas, 1×1 k-points and 570 eV", "whole_molecule": {"held_by": "1 hydrogen bond between its H and the face's O and 1 hydrogen bond between its O and the face's H", "shortest_distances_Å": {"its H to the face's O": 1.69, "its O to the face's H": 1.75}, "its_most_stretched_bond": "O–H, by 3%", "bader_charge_of_the_bound_molecule_e": -0.03, "binding_energy_eV": {"r²SCAN+rVV10": -1.03, "rev-vdW-DF2": -0.92, "optB88-vdW": -1.11, "HSE06-D3(BJ)": -0.98, "ωB97M-V": -0.98, "spread": "0.19 eV (18%)"}, "vibrations": "calculated", "desorption": {"log10_prefactor_per_second_at_400_C": 17.6, "log10_rate_constant_per_second": {"r²SCAN+rVV10": [8.9, 10.8, 12.1], "rev-vdW-DF2": [9.9, 11.6, 12.7], "optB88-vdW": [8.0, 10.2, 11.5], "HSE06-D3(BJ)": [9.4, 11.2, 12.4], "ωB97M-V": [9.3, 11.2, 12.4], "spread": [1.9, 1.4, 1.2]}}}, "fastest_reaction_by_r²SCAN+rVV10_at_400_C": {"equation": "OH* + CF₃COOH → O₂CCF₃* + H₂O", "sort": "condensation of its O–H with the face's O–H group", "lengths_at_its_top_Å": {"O–H, parting": 1.35, "Si–O, parting": 1.81, "H–O, forming": 1.08, "Si–O, forming": 1.92}, "barrier_eV": {"r²SCAN+rVV10": 1.1, "rev-vdW-DF2": 1.1, "optB88-vdW": 1.17, "HSE06-D3(BJ)": 1.17, "ωB97M-V": 1.18, "spread": "0.08 eV (7%)"}, "reaction_energy_with_the_by_product_in_the_gas_eV": {"r²SCAN+rVV10": 0.11, "rev-vdW-DF2": 0.14, "optB88-vdW": 0.03, "HSE06-D3(BJ)": 0.11, "ωB97M-V": 0.08, "spread": "0.11 eV (100%)"}, "the_same_with_the_product_settled_to_a_lower_form_which_the_rates_do_not_use_eV": {"r²SCAN+rVV10": -0.07, "rev-vdW-DF2": -0.05, "optB88-vdW": -0.14, "HSE06-D3(BJ)": -0.09, "ωB97M-V": -0.08, "spread": "0.09 eV"}, "desorption_barrier_of_the_by_product_eV": {"r²SCAN+rVV10": 0.67, "rev-vdW-DF2": 0.6, "optB88-vdW": 0.65, "HSE06-D3(BJ)": 0.63, "ωB97M-V": 0.59, "spread": "0.08 eV (12%)"}, "vibrations": "calculated", "log10_prefactor_per_second_at_400_C": 11.6}, "log10_rate_of_the_fastest_reaction_per_site_per_second": {"r²SCAN+rVV10": [-2.0, -1.8, -1.6], "rev-vdW-DF2": [-3.0, -2.6, -2.3], "optB88-vdW": [-1.9, -1.7, -1.6], "HSE06-D3(BJ)": [-3.2, -2.7, -2.4], "ωB97M-V": [-3.3, -2.8, -2.4], "spread": [1.4, 1.1, 0.8]}, "other_reactions": [{"equation": "CF₃COOH → O₂CCF₃* + H*, opening one of the face's Si–O bonds", "doubts": ["Some of these results are doubtful; see the notes after them."], "notes_on_the_results": {"doubts": ["At 400 °C its product mostly falls back.", "A path with a saddle 0.30 eV lower was passed over, for its poorer product or its other stages.", "Its reaction energy is that of a lower form of the product, to which no way was calculated."]}}]}}, "inhibitor_layers": {"Mo(110)": {"form": "a layer of C₂OF₃ and O from CF₃COOH, held by C–Mo and O–Mo bonds (CF₃COOH → C₂OF₃* + O* + ½ H₂)", "doubts": ["Some of these results are doubtful; see the notes after them."], "molecules_in_the_cell": 6, "molecules_per_nm2": 3.9, "height_Å": 3.8, "bonds_to_the_face_of_its_largest_fragment": {"O–Mo": {"for_each_molecule": 2.5, "mean_Å": 2.18}, "C–Mo": {"for_each_molecule": 2.8, "mean_Å": 2.26}}, "share_of_the_face_hidden_from_above": 0.93, "widest_opening_from_above_Å": 1.3, "widest_opening_with_one_missing_Å": 2.9, "energy_of_adding_the_first_eV": {"r²SCAN+rVV10": -4.49, "rev-vdW-DF2": -4.17, "optB88-vdW": -4.26, "spread": "0.32 eV (7%)"}, "loss_by_heat": {"equation": "C₂F₃O* → CF₃* + CO*", "doubts": ["An acid's layer on a metal may also decompose by C–O or C–F scission, which wasn't searched, and so may go far sooner than this.", "Some of these results are doubtful; see the notes after them."], "reaction_energy_eV": {"r²SCAN+rVV10": 1.37, "rev-vdW-DF2": 1.37, "optB88-vdW": 1.33, "spread": "0.04 eV (3%)"}, "vibrations": "calculated and estimated", "log10_rate_of_crossing_its_top_per_molecule_per_second": {"r²SCAN+rVV10": [-4.8, -0.8, 1.7], "rev-vdW-DF2": [-4.0, -0.2, 2.2], "optB88-vdW": [-3.9, -0.1, 2.3], "spread": [0.9, 0.7, 0.6]}, "notes_on_the_results": {"doubts": ["By r²SCAN+rVV10 at 400 °C its product mostly falls back, so its rate of crossing is an upper limit on its decomposing by this path.", "In C₂F₃O* → CF₃* + CO* nothing was followed to the gas. Its products lie where the path ended, which may be far above their lowest places. So the molecule may decompose nearly as fast as it crosses that top."]}}, "notes_on_the_results": {"doubts": ["A lone molecule's first product reacted further as DFT relaxed it, and the layer is of what it became. In a crowded layer that might not happen."]}}, "SiO₂": {"form": "a layer of C₂O₂F₃ from CF₃COOH, held by O–Si bonds, in place of some of the face's OH (CF₃COOH + OH* → C₂O₂F₃* + H₂O)", "molecules_in_the_cell": 5, "molecules_per_nm2": 3.4, "height_Å": 2.2, "bonds_to_the_face": {"O–Si": {"for_each_molecule": 1.0, "mean_Å": 1.66}}, "hydrogen_bonds": {"the face's O–H to its O": {"for_each_molecule": 0.2, "mean_Å": 1.77}}, "share_of_the_face_hidden_from_above": 0.7, "widest_opening_from_above_Å": 3.2, "widest_opening_with_one_missing_Å": 4.5, "face's_protons_left_in_the_cell": {"O–H": 1}, "energy_of_adding_the_first_eV": {"r²SCAN+rVV10": -0.07, "rev-vdW-DF2": -0.05, "optB88-vdW": -0.14, "HSE06-D3(BJ)": -0.09, "ωB97M-V": -0.08, "spread": "0.09 eV"}, "loss_by_heat": {"equation": "C₂F₃O₂* + H* → CF₃COOH", "doubts": ["Some of these results are doubtful; see the notes after them."], "reaction_energy_with_the_by_product_in_the_gas_eV": {"r²SCAN+rVV10": 1.47, "rev-vdW-DF2": 1.15, "optB88-vdW": 1.31, "HSE06-D3(BJ)": 1.39, "ωB97M-V": 1.44, "spread": "0.32 eV (22%)"}, "vibrations": "calculated", "log10_rate_per_molecule_per_second": {"rev-vdW-DF2": [7.8, 9.1, 9.7], "optB88-vdW": [6.3, 8.5, 9.3], "HSE06-D3(BJ)": [5.5, 7.7, 8.6], "ωB97M-V": [5.0, 7.2, 8.2]}, "notes_on_the_results": {"doubts": ["Another proposed path, which might be lower, came to nothing in DFT.", "The step C₂F₃O₂* + H* → CF₃COOH uses up a cell's 1 remaining acidic H, so by itself it can take at most 1 of its 5 molecules, and only thins the layer.", "The layer is crowded, in that its weakest molecule gains 0.3 eV less than a lone one in r²SCAN+rVV10. Any one molecule's loss can relieve that, so a fast loss may only thin the layer."]}}, "loss_by_H₂": {"equation": "C₂F₃O₂* + H₂ → CF₃COOH + H*", "doubts": ["Some of these results are doubtful; see the notes after them."], "top_eV": {"r²SCAN+rVV10": 1.77, "rev-vdW-DF2": 1.7, "optB88-vdW": 1.8, "HSE06-D3(BJ)": 1.76, "ωB97M-V": 1.98, "spread": "0.28 eV (16%)"}, "reaction_energy_with_the_by_product_in_the_gas_eV": {"r²SCAN+rVV10": 1.09, "rev-vdW-DF2": 0.88, "optB88-vdW": 1.1, "HSE06-D3(BJ)": 0.84, "ωB97M-V": 1.04, "spread": "0.26 eV (24%)"}, "vibrations": "calculated", "log10_rate_per_molecule_per_second": {"r²SCAN+rVV10": [-14.8, -10.9, -8.4], "rev-vdW-DF2": [-14.2, -10.4, -8.0], "optB88-vdW": [-15.1, -11.1, -8.6], "HSE06-D3(BJ)": [-14.7, -10.8, -8.3], "ωB97M-V": [-16.9, -12.5, -9.7], "spread": [2.7, 2.1, 1.7]}, "notes_on_the_results": {"doubts": ["The layer is crowded, in that its weakest molecule gains 0.3 eV less than a lone one in r²SCAN+rVV10. Any one molecule's loss can relieve that, so a fast loss may only thin the layer."]}}}}, "precursor_on_a_full_layer": {"Mo(110)": {"note": "These take the layer as given, though r²SCAN+rVV10 doesn't show it to stay at 550 °C.", "cell": "1.54 nm², with 130 atoms in the slab and its layer, 2×2 k-points and a cutoff of 570 eV", "whole_molecule": {"held_by": "bonding of its O to the face's Mo, bonding of its Mo to an inhibitor's O and bonding of its Mo to the face's Mo", "shortest_distances_Å": {"its O to the face's Mo": 2.03, "its Mo to an inhibitor's O": 2.06}, "height_of_its_Mo_above_the_undisturbed_layer's_highest_heavy_atom_Å": -0.9, "bader_charge_of_the_bound_molecule_e": -0.43, "binding_energy_eV": {"r²SCAN+rVV10": -1.93, "rev-vdW-DF2": -1.44, "optB88-vdW": -1.61, "spread": "0.49 eV (25%)"}, "vibrations": "estimated", "desorption": {"log10_prefactor_per_second_at_400_C": 18.2, "log10_rate_constant_per_second": {"r²SCAN+rVV10": [0.6, 4.5, 7.0], "rev-vdW-DF2": [5.4, 8.3, 10.0], "optB88-vdW": [3.7, 7.0, 9.0], "spread": [4.8, 3.8, 3.0]}}}, "fastest_reaction_by_r²SCAN+rVV10_at_400_C": {"equation": "MoO₂Cl₂ → MoOCl₂* + O*", "doubts": ["Some of these results are doubtful; see the notes after them."], "sort": "scission of its Mo–O bond", "lengths_at_its_top_Å": {"Mo–O, parting": 2.9}, "barrier_eV": {"r²SCAN+rVV10": 0.36, "rev-vdW-DF2": 0.33, "optB88-vdW": 0.31, "spread": "0.05 eV (14%)"}, "reaction_energy_eV": {"r²SCAN+rVV10": -1.69, "rev-vdW-DF2": -1.18, "optB88-vdW": -1.38, "spread": "0.51 eV (30%)"}, "vibrations": "estimated", "log10_prefactor_per_second_at_400_C": 13.2, "notes_on_the_results": {"doubts": ["By r²SCAN+rVV10 at 400 °C its product mostly falls back, so its rate rests on the assumed further step, and would be higher if that is quicker.", "The single point of the reaction's top lies 0.16 eV below the run that made its structure, so the two are probably in different electronic states."]}}, "log10_rate_of_the_fastest_reaction_per_site_per_second": {"r²SCAN+rVV10": [-2.4, -2.4, -4.4], "rev-vdW-DF2": [-3.7, -6.1, -7.5], "optB88-vdW": [-2.3, -4.5, -6.3], "spread": [1.4, 3.7, 3.1]}, "other_reactions": [{"equation": "MoO₂Cl₂ → MoO₂Cl* + Cl*", "doubts": ["Some of these results are doubtful; see the notes after them."], "r²SCAN+rVV10": {"reaction_energy_eV": -0.77}, "notes_on_the_results": {"doubts": ["No barrier was found.", "At 400 °C its product mostly falls back.", "That nothing hinders its way from the gas is the learned potential's finding alone."]}}, {"equation": "[O]* + MoO₂Cl₂ → Cl* + [O]MoO₂Cl*, where the inhibitor's group is in square brackets", "doubts": ["What leaves is a radical, with one unpaired electron.", "Some of these results are doubtful; see the notes after them."], "r²SCAN+rVV10": {"reaction_energy_eV": -0.68}, "notes_on_the_results": {"doubts": ["No barrier was found.", "At 400 °C its product mostly falls back.", "That nothing hinders its way from the gas is the learned potential's finding alone.", "The surface without what leaves was built afresh from the undisturbed layer, which gave a lower form than the search's own. No path to that form was searched."]}}]}, "SiO₂": {"note": "These take the layer as given, though r²SCAN+rVV10 doesn't show it to stay at 250 or 400 or 550 °C.", "cell": "1.45 nm², with 126 atoms in the slab and its layer, 1×1 k-points and a cutoff of 570 eV", "whole_molecule": {"held_by": "no bond or hydrogen bond, going by distances", "shortest_distances_Å": {"its Mo to an inhibitor's O": 2.7}, "height_of_its_Mo_above_the_undisturbed_layer's_highest_heavy_atom_Å": -0.1, "bader_charge_of_the_bound_molecule_e": 0.01, "binding_energy_eV": {"r²SCAN+rVV10": -0.53, "rev-vdW-DF2": -0.34, "optB88-vdW": -0.53, "HSE06-D3(BJ)": -0.42, "ωB97M-V": -0.48, "spread": "0.19 eV (36%)"}, "vibrations": "estimated", "desorption": {"log10_rate_constant_per_second": {"r²SCAN+rVV10": [12.7, "at once", "at once"], "rev-vdW-DF2": ["at once", "at once", "at once"], "optB88-vdW": [12.7, "at once", "at once"], "HSE06-D3(BJ)": ["at once", "at once", "at once"], "ωB97M-V": ["at once", "at once", "at once"]}}}, "fastest_reaction_by_r²SCAN+rVV10_at_400_C": {"equation": "O–H* + MoO₂Cl₂ → O–MoO₂Cl* + HCl", "sort": "exchange of its Cl with the face's O–H", "lengths_at_its_top_Å": {"O–H, parting": 1.4, "H–Cl, forming": 1.42, "Mo–O, forming": 2.14}, "barrier_eV": {"r²SCAN+rVV10": 1.38, "rev-vdW-DF2": 1.49, "optB88-vdW": 1.42, "HSE06-D3(BJ)": 1.56, "ωB97M-V": 1.44, "spread": "0.18 eV (13%)"}, "reaction_energy_with_the_by_product_in_the_gas_eV": {"r²SCAN+rVV10": 0.62, "rev-vdW-DF2": 0.85, "optB88-vdW": 0.63, "HSE06-D3(BJ)": 0.81, "ωB97M-V": 0.58, "spread": "0.27 eV (44%)"}, "desorption_barrier_of_the_by_product_eV": {"r²SCAN+rVV10": 0.28, "rev-vdW-DF2": 0.24, "optB88-vdW": 0.3, "HSE06-D3(BJ)": 0.26, "ωB97M-V": 0.25, "spread": "0.06 eV (21%)"}, "vibrations": "calculated and estimated", "log10_prefactor_per_second_at_400_C": 11.6}, "log10_rate_of_the_fastest_reaction_per_site_per_second": {"r²SCAN+rVV10": [-9.0, -7.2, -6.1], "rev-vdW-DF2": [-11.9, -9.4, -7.9], "optB88-vdW": [-9.4, -7.6, -6.3], "HSE06-D3(BJ)": [-11.9, -9.4, -7.9], "ωB97M-V": [-10.1, -8.1, -6.7], "spread": [2.9, 2.2, 1.8]}, "other_reactions": [{"equation": "[C₂F₃O₂]* + MoO₂Cl₂ → Cl* + [C₂F₃O₂]MoO₂Cl, where the inhibitor's group is in square brackets", "r²SCAN+rVV10": {"reaction_energy_with_the_by_product_in_the_gas_eV": 0.67}}]}}, "precursor_on_a_layer_with_one_molecule_missing": {"Mo(110)": {"note": "These take the layer as given, though r²SCAN+rVV10 doesn't show it to stay at 550 °C.", "cell": "1.54 nm², with 123 atoms in the slab and its layer, 2×2 k-points and a cutoff of 570 eV", "not_searched": ["No further reaction was searched, since in the learned potential the precursor reacts freely with the face itself."], "whole_molecule": {"held_by": "bonding of its Mo to the face's Mo and bonding of its O to the face's Mo", "shortest_distances_Å": {"its O to the face's Mo": 2.08, "its Mo to the face's Mo": 2.66}, "height_of_its_Mo_above_the_undisturbed_layer's_highest_heavy_atom_Å": -1.5, "bader_charge_of_the_bound_molecule_e": -1.18, "binding_energy_eV": {"r²SCAN+rVV10": -2.31, "rev-vdW-DF2": -1.87, "optB88-vdW": -1.96, "spread": "0.44 eV (19%)"}, "vibrations": "estimated", "desorption": {"log10_prefactor_per_second_at_400_C": 18.2, "log10_rate_constant_per_second": {"r²SCAN+rVV10": [-3.0, 1.8, 4.7], "rev-vdW-DF2": [1.2, 5.0, 7.4], "optB88-vdW": [0.3, 4.4, 6.8], "spread": [4.2, 3.2, 2.7]}}}, "fastest_reaction_by_r²SCAN+rVV10_at_400_C": {"equation": "MoO₂Cl₂ → MoO₂Cl* + Cl*", "doubts": ["Some of these results are doubtful; see the notes after them."], "sort": "scission of its Mo–Cl bond", "reaction_energy_eV": {"r²SCAN+rVV10": -2.02, "rev-vdW-DF2": -1.34, "optB88-vdW": -1.48, "spread": "0.68 eV (34%)"}, "vibrations": "from the clean face and estimated", "notes_on_the_results": {"doubts": ["Its energy rises all the way to its products, with no transition state. By r²SCAN+rVV10 at 400 °C its product mostly falls back, so its rate rests on the assumed further step, and would be higher if that is quicker, as when its parts move apart on the metal or one of them desorbs."]}}, "log10_rate_of_the_fastest_reaction_per_site_per_second": {"r²SCAN+rVV10": [-2.7, -2.1, -2.5], "rev-vdW-DF2": [-5.1, -4.9, -6.5], "optB88-vdW": [-4.6, -4.0, -5.6], "spread": [2.4, 2.8, 4.0]}}, "SiO₂": {"note": "These take the layer as given, though r²SCAN+rVV10 doesn't show it to stay at 250 or 400 or 550 °C.", "cell": "1.45 nm², with 121 atoms in the slab and its layer, 1×1 k-points and a cutoff of 570 eV", "whole_molecule": {"held_by": "no bond or hydrogen bond, going by distances", "shortest_distances_Å": {"its Mo to the face's O": 2.95}, "height_of_its_Mo_above_the_undisturbed_layer's_highest_heavy_atom_Å": -1.6, "bader_charge_of_the_bound_molecule_e": 0.01, "binding_energy_eV": {"r²SCAN+rVV10": -0.73, "rev-vdW-DF2": -0.56, "optB88-vdW": -0.8, "HSE06-D3(BJ)": -0.77, "ωB97M-V": -0.76, "spread": "0.24 eV (33%)"}, "vibrations": "estimated", "desorption": {"log10_prefactor_per_second_at_400_C": 16.4, "log10_rate_constant_per_second": {"r²SCAN+rVV10": [10.7, 12.0, 12.8], "rev-vdW-DF2": [12.4, "at once", "at once"], "optB88-vdW": [10.1, 11.6, 12.4], "HSE06-D3(BJ)": [10.4, 11.8, 12.6], "ωB97M-V": [10.5, 11.8, 12.7], "spread": [2.3, null, null]}}}, "fastest_reaction_by_r²SCAN+rVV10_at_400_C": {"equation": "O–H* + MoO₂Cl₂ → O–MoO₂Cl* + HCl", "sort": "exchange of its Cl with the face's O–H", "lengths_at_its_top_Å": {"O–H, parting": 1.29, "H–Cl, forming": 1.49, "Mo–O, forming": 2.04}, "barrier_eV": {"r²SCAN+rVV10": 0.99, "rev-vdW-DF2": 1.11, "optB88-vdW": 1.09, "HSE06-D3(BJ)": 1.09, "ωB97M-V": 1.09, "spread": "0.12 eV (12%)"}, "top_eV": {"r²SCAN+rVV10": 0.26, "rev-vdW-DF2": 0.55, "optB88-vdW": 0.3, "HSE06-D3(BJ)": 0.32, "ωB97M-V": 0.34, "spread": "0.29 eV (112%)"}, "reaction_energy_with_the_by_product_in_the_gas_eV": {"r²SCAN+rVV10": 0.1, "rev-vdW-DF2": 0.34, "optB88-vdW": 0.11, "HSE06-D3(BJ)": 0.09, "ωB97M-V": 0.01, "spread": "0.33 eV (330%)"}, "desorption_barrier_of_the_by_product_eV": {"r²SCAN+rVV10": 0.38, "rev-vdW-DF2": 0.33, "optB88-vdW": 0.39, "HSE06-D3(BJ)": 0.35, "ωB97M-V": 0.35, "spread": "0.06 eV (16%)"}, "vibrations": "calculated and estimated", "log10_prefactor_per_second_at_400_C": 11.5}, "log10_rate_of_the_fastest_reaction_per_site_per_second": {"r²SCAN+rVV10": [-3.3, -2.8, -2.5], "rev-vdW-DF2": [-6.1, -5.0, -4.3], "optB88-vdW": [-3.7, -3.1, -2.7], "HSE06-D3(BJ)": [-3.9, -3.3, -2.9], "ωB97M-V": [-4.1, -3.4, -3.0], "spread": [2.8, 2.2, 1.8]}, "other_reactions": [{"equation": "[C₂F₃O₂]* + MoO₂Cl₂ → Cl* + [C₂F₃O₂]MoO₂Cl, where the inhibitor's group is in square brackets", "doubts": ["Some of these results are doubtful; see the notes after them."], "r²SCAN+rVV10": {"top_eV": 0.8, "reaction_energy_with_the_by_product_in_the_gas_eV": 0.53}, "notes_on_the_results": {"doubts": ["Its saddle wasn't followed down to the reactants and the products."]}}]}}, "comparison": {"about": "These are calculated steps on ideal slabs, and no forecast of whether or where a film grows, even where the methods agree. A rule that we built on such steps called 22 of 50 published cases of selective deposition rightly (44%), where always saying “no selectivity” gets 25. What follows comes from the same states as the rates above. The precursor's uptake is how often an empty site gains it for at least a second. Where the bound molecule stays that long, every collision is assumed to count, less any that a calculated saddle before that state turns back. Otherwise it's the collisions times the chance of its likeliest reaction that leaves its central atom there. It has a range where a product can fall back or carry that atom off, or where the whole molecule, if it ignored its neighbours, would fill most sites but leaves within a second, as the further step that uses that state up takes a second or no time. Where r²SCAN+rVV10 has a by-product leave within that second, its calculated exit is the further step, and gives no range. By our own criterion the inhibitor stays where a lone molecule takes the layer's form within 100 s at 100 Pa, and then can't return to the gas within a second. A form that loses an H to a metal, or an acidic one to a bare metallic nitride's N or a metal's adsorbed O (whose hop to the metal is assumed), stays instead unless it's over 0.2 eV uphill in free energy, with that H adsorbed or gone as H₂ at 0.1 Pa, and always where we lack the H's energy. The layer is then taken to be complete, unless heat removes one of its molecules, or takes one over the top of a scission on a metal (other than a β hydrogen's), within a second, which may only thin it, and the precursor then has no rate. Nor has it where a form that wouldn't last crosses such a top, or loses one of two fragments other than H, sooner than it returns to the gas. Otherwise, where no form stays the surface is taken to be clean, though a few molecules may still break there, and where only another form does, whose layer wasn't calculated, the precursor has no rate. A layer is full by our own cut-off on what a further molecule gains, and a missing molecule's site is as it was before the inhibitor came. Further bonds, cross-links and reactions of a molecule's leftover ligands are left out, and only a few sorts of loss were searched. A form that has given off a by-product is assumed not to return, though on a hydroxylated oxide it might, by taking a neighbouring OH's proton.", "the_inhibitor's_fate": {"Mo(110)": {"note": "These leave out a possible way of decomposing, which wasn't searched.", "r²SCAN+rVV10": ["stays as fragments", "stays as fragments", "thins or decomposes"], "rev-vdW-DF2": ["stays as fragments", "stays as fragments", "thins or decomposes"], "optB88-vdW": ["stays as fragments", "stays as fragments", "thins or decomposes"]}, "SiO₂": {"r²SCAN+rVV10": ["reacts too slowly to stay", "is thinned by heat", "is thinned by heat"], "rev-vdW-DF2": ["reacts too slowly to stay", "reacts too slowly to stay", "reacts too slowly to stay"], "optB88-vdW": ["is thinned by heat", "is thinned by heat", "is thinned by heat"], "HSE06-D3(BJ)": ["reacts too slowly to stay", "reacts too slowly to stay", "reacts too slowly to stay"], "ωB97M-V": ["reacts too slowly to stay", "reacts too slowly to stay", "reacts too slowly to stay"]}}, "at_400_C": {}}, "run_times": {"about": "Measured hours of all the calculations that this pair draws on, most of which other records share. A card is a GPU.", "programs": ["dft", "dft", "PET-MAD-S 1.6.0", "simple-dftd3 1.7"], "r²SCAN+rVV10": {"core_hours": 1452.54}, "rev-vdW-DF2": {"core_hours": 218.91}, "optB88-vdW": {"core_hours": 168.32}, "HSE06-D3(BJ)": {"core_hours": 47.29, "card_hours": 0.05}, "ωB97M-V": {"core_hours": 210.95, "card_hours": 0.07}, "searches, and other runs": {"core_hours": 592.35, "card_hours": 0.22}}}